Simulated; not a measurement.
{"film": "amorphous In–Ga–Zn oxide (In:Ga:Zn = 3:2:1)", "defect": "one H in an oxygen vacancy", "method": "Plane-wave PAW DFT in VASP 6.6.1, with the potentials In_d, Ga_d_GW, Zn, O and H, at 450 eV, in a periodic amorphous cell of about 72 metal atoms, made self-consistent at the one k-point (¼, ¼, ¼). Each run begins with a rough one in PBEsol, which in a charged cell gives a BRMIX warning, as it starts from neutral atoms. Every run is a single point at a structure that r²SCAN relaxed in our DFT code, in a cell that a learned potential had quenched. A defect's structure is a minimum from a search about one site. It needn't be the lowest there, nor its charge the stable one. The cell has one defect for about 100 O, and a uniform background cancels any charge. Its O are matched to the perfect film's by the least movement, which also names any vacant site, and a distance from the defect is from the nearest of that site and its H. r²SCAN and LAK are meta-GGAs, and HSE06 is a screened hybrid. A shift is a core electron's binding energy, as XPS sees it, less its element's mean in the perfect cell. An initial-state shift has no hole, and is that of the depth of r²SCAN's 1s level, for the metals too. A shift with the hole comes from the cost in total energy of taking an electron from one atom's O 1s, In 3d, Ga 2p or Zn 2p shell and out of the cell, while the valence electrons relax, without spin, and the atoms and the other core electrons are held. That cost less the 1s level's depth is set against its mean over eight O, or two atoms of that metal, drawn at random from the perfect cell, and the difference is added to the initial-state shift. A defect's cell is aligned with the perfect one on the levels of the half of the atoms that lie furthest from the defect. The atoms described are any hydroxyl's O, the nearest metal to any H on metal and, where electrons are trapped, the nearby metal or pair of metals whose spheres gain most s electrons in r²SCAN. Beside an H, those must also match the metals that hold the electrons in our DFT code. If that leaves no O or no metal, the most changed one is added, which is that within 4 Å whose 1s level the defect moves most, up or down. In, Ga and Zn count as bonded to O within 2.65, 2.35 and 2.5 Å, and to H within 2.45, 2.2 and 2.25, and H to O within 1.3.", "film's_making": "The film is modelled by 8 cubic, periodic and stoichiometric cells of 174 atoms, with no surface and no hydrogen of their own. A learned potential cooled each from a melt, at 10 K/ps from 1,900 to 700 K, at no pressure. r²SCAN relaxed the cells to zero pressure, though a cube keeps a shear stress of about 1 GPa, and aged them: it put a vacancy (neutral, and +2) or a proton at each O, or a hydride beside each metal atom, relaxed, undid that and relaxed again, and kept any form that was over 0.04 eV lower with no O–O or metal–metal bond. A wider search can still find lower ones. A sputtered or ALD film isn't made so, and its structure may differ.", "known_errors": "An initial-state shift can have the wrong sign beside a defect: in our first 450 or so defects, r²SCAN's hole added 0.4 to 1.0 eV at a hydroxyl, and took 0.3 to 1.0 eV from a metal with trapped electrons, 0.2 ± 0.1 from a hydride's metal and 0.1 ± 0.2 from an O beside a vacancy. Beside a charged defect that was alone, with no free carriers, the shifts would be roughly 0.2 eV higher for each positive charge and lower for each negative one, which can be 100% of them, and that isn't added. The few drawn atoms leave the zero of the shifts with a hole unsure by about 0.04 eV, or 8% of a shift of 0.5 eV. In five defects' cells, a cutoff of 600 eV or four k-points moved r²SCAN's shifts by at most 0.01 eV, or 2% of their mean size. Between gases, such shifts were within about 5% of those of PySCF with all electrons, though each metal had only two or three gases. No larger cell was tried, and no second code has repeated a film.", "lab_check": "Against hydroxyls' measured O 1s shifts in eight crystalline hydroxides and oxyhydroxides, r²SCAN's were 14% (0.16 eV) off on average, mostly too small, which passes our bar of 25%. LAK's and HSE06's were 12% off. In amorphous InGaZnO₄, ZnGa₂O₄ and ZnAl₂O₄, seven separations of O 1s from a metal's line, less the same in that metal's own oxide, were 92% (0.23 eV) off in r²SCAN, which misses that bar, though the sources themselves scatter by 0.1 to 0.3 eV. The shifts of metal–metal bonds in GaSe and InSe had the right sign and were 33% too small, but are too few for a test. No shift at a vacancy or a hydride was checked.", "series": "XPS shifts: single H atoms in oxygen vacancies in amorphous In–Ga–Zn oxide (In:Ga:Zn = 3:2:1)", "cell": {"name": "cell 6, site 108", "atoms_with_no_defect": "In36 Ga24 Zn12 O102", "side_Å": 13.09, "film's_density_g/cm³": 6.15}, "charge": "+1", "hydrogen_is": "H on metal", "metals_about_the_vacant_site_in_the_perfect_film": "InGa2", "atoms_within_4_Å_of_the_defect_or_described_below,_by_their_numbers_in_this_cell,_xyz_in_Å": "the vacant site: -0.43 0.18 -0.43; H 173: 0.00 0.00 0.00; Ga 58: 0.02 -0.97 1.24; O 122: -1.58 0.72 -1.59; Ga 41: -0.40 1.91 -0.52; In 17: -0.37 -0.39 -2.91; O 113: 0.55 -1.87 -1.77; O 76: 1.44 2.22 -0.42; O 147: 1.67 -0.69 2.03; O 72: -0.98 2.40 1.15; O 139: -1.59 -0.86 2.12; Ga 49: -3.33 0.18 -1.34; O 170: 0.46 -2.84 1.02; O 128: -0.65 3.19 -1.88; O 109: 1.24 0.90 -3.24; O 93: -3.78 0.51 0.41; Zn 61: -0.27 -3.42 -0.86; O 168: -3.43 -1.68 -1.15; In 34: -2.98 2.00 1.59; In 24: -3.24 -1.87 1.20; In 22: 2.56 -2.53 1.34; In 23: 2.72 1.76 -2.08; Ga 44: 3.16 0.35 2.29", "atoms": [{"line": "O 1s of atom 128", "is": "the most changed O within 4 Å", "neighbours_(and_how_many_O_each_metal_has)": "Ga at 1.82 Å (4 O), Ga at 1.89 Å (4 O), In at 2.08 Å (5 O)", "from_the_defect_Å": 3.35, "in_the_perfect_film": "Ga at 1.83 Å (4 O), Ga at 1.87 Å (4 O), In at 2.13 Å (5 O)", "moved_from_there_Å": 0.23, "initial-state_shift_in_r²SCAN_eV": -0.09, "of_which_the_change_from_the_perfect_film_eV": -0.35, "shift_with_the_hole_eV": {"r²SCAN": 0.19, "LAK": 0.19, "HSE06": 0.2}}, {"line": "Ga 2p of atom 58", "is": "the nearest metal to an H on metal", "neighbours": "O at 1.84, 1.85 and 1.93 Å; H at 1.57 Å; nearest metal In at 2.98 Å", "from_the_defect_Å": 1.57, "in_the_perfect_film": "O at 1.85, 1.85, 1.88 and 1.91 Å; nearest metal In at 3.03 Å", "moved_from_there_Å": 0.22, "initial-state_shift_in_r²SCAN_eV": -0.1, "of_which_the_change_from_the_perfect_film_eV": -0.15, "shift_with_the_hole_eV": {"r²SCAN": -0.28, "LAK": -0.3, "HSE06": -0.3}}], "other_atoms_within_4_Å": {"columns": "the atom (and its neighbours), its distance from the defect in Å, its initial-state shift in r²SCAN, and the change in that from the perfect film, in eV", "rows": ["O 122 (InGa2) 1.73 0.32 0.15", "Ga 41 (4 O and 1 H, was 4 O) 1.73 0.03 0.27", "In 17 (5 O) 2.55 0.20 0.03", "O 113 (InGaZn) 2.63 -0.37 0.07", "O 76 (In2Ga) 2.68 -0.21 -0.06", "O 147 (InGa2) 2.71 -0.26 -0.13", "O 72 (In2Ga) 2.78 -0.35 -0.19", "O 139 (In2Ga) 2.79 -0.06 -0.15", "Ga 49 (4 O) 3.04 0.10 0.14", "O 170 (In2GaZn) 3.05 -0.10 -0.06", "O 109 (In2Ga) 3.35 0.07 -0.11", "O 93 (In2GaZn, was InGaZn) 3.46 0.42 0.03", "Zn 61 (5 O) 3.54 0.30 0.11", "O 168 (In2Ga) 3.60 0.04 -0.02", "In 34 (5 O) 3.73 -0.08 -0.20", "In 24 (6 O, was 5 O) 3.84 0.56 -0.03", "In 22 (6 O) 3.84 -0.24 -0.14", "In 23 (5 O) 3.85 -0.30 -0.18", "Ga 44 (4 O) 3.91 0.16 -0.12"]}, "initial-state_shifts_in_r²SCAN_of_the_cell's_101_O": {"mean_change_from_the_perfect_film_of_the_11_within_4_Å_eV": -0.08, "greatest_eV": {"here": 0.74, "at_the_same_sites_in_the_perfect_film": 0.76}, "number_over_+0.8_eV": {"here": 0, "at_the_same_sites_in_the_perfect_film": 0}}, "rough_addition_to_the_shifts_beside_the_defect_if_it_were_alone,_with_no_background_or_free_carriers,_as_a_point_charge_in_the_film's_calculated_static_permittivity_eV": 0.18, "mean_seconds_for_one_hole_on_16_vCPUs,_with_the_last_two_starting_from_r²SCAN's_orbitals": {"the start in PBEsol": 278, "r²SCAN": 530, "LAK": 712, "HSE06": 3047}, "run_times": ["r²SCAN ground state, with core levels and field gradients, in VASP, 2 runs (174 atoms): 574 to 683 s each on 16 vCPUs (AMD EPYC, Intel Xeon).", "single points with a core hole in r²SCAN, then LAK, then HSE06, in VASP, 2 runs (174 atoms): 3,059 to 6,080 s each on 16 vCPUs (Intel Xeon).", "LAK ground state, with core levels and field gradients, in VASP (174 atoms): 819 s on 16 vCPUs (AMD EPYC).", "HSE06 ground state, with core levels and field gradients, in VASP (174 atoms): 3,281 s on 16 vCPUs (AMD EPYC)."]}